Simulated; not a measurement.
{"formula": "MgAu7Ga2Bi2", "space_group": "C2/m", "property": "relaxed structure and formation energy", "method": {"name": "r²SCAN", "program": "dft", "known_error": "On alloys and other crystals with few anions or none in our tests, it missed measured formation enthalpies by 0.05 eV per atom and volumes by 1.5% on average. Its competing phases and elements may have used any of our builds. Put on one zero, their energies agreed within 0.13 meV per atom in nine of ten, but about one magnetic run in fifty ended in another state."}, "notes": ["The values with spin–orbit coupling rest on a further run, with no atom moved. All the others leave it out.", "The hull is built from a list of measured and predicted phases of these elements, in the same method. Most of those were relaxed by a learned potential and then loosely by DFT, which in a few left the potential's cell as it was.", "In our tests the cohesive energies of 22 transition metals missed by 0.4 eV per atom on average, and a compound carries its elements' errors in proportion.", "Without spin–orbit coupling, which lowers free atoms of Tl, Pb, Bi and Po, the cohesive energy is too high.", "The states at the Fermi level are averaged over about 0.1 eV.", "A label such as Au1 counts that element's sites, in the structure's order.", "Our list of phases has no other structure of this formula, so none was compared."], "values": {"formation_energy_eV_per_atom": -0.143, "energy_above_hull_meV_per_atom": 74, "cohesive_energy_eV_per_atom": 3.14, "band_gap_eV": 0.0, "states_at_fermi_level_per_eV_per_atom": 0.39, "unenhanced_sommerfeld_coefficient_mJ_per_K2_per_mol_of_atoms": 0.93, "density_g_per_cm3": 12.94, "volume_Å3_per_atom": 20.97, "magnetic_order": "none", "formation_energy_with_spin_orbit_eV_per_atom": -0.145, "band_gap_with_spin_orbit_eV": 0.0, "states_at_fermi_level_with_spin_orbit_per_eV_per_atom": 0.37, "dimensions_of_bonding": 3, "is_polar": false, "nearest_neighbours_Å": {"Au–Ga": 2.5, "Au–Bi": 2.89, "Au–Au": 2.91, "Mg–Au": 2.91}, "neighbours": {"Mg": "12 Au (8 at 2.91, 2 at 2.94 and 2 at 2.96 Å) [cuboctahedron]", "Au1": "8 Au at 2.91 Å and 4 Mg (2 at 2.94 and 2 at 2.96 Å) [cuboctahedron]", "Au2": "1 Ga at 2.50 Å, 5 Bi at 2.89 to 3.01 Å and 1 Au at 2.92 Å", "Au3": "2 Ga at 2.61 Å (106° apart), 6 Au at 2.91 to 2.96 Å and 2 Mg at 2.91 Å", "Ga": "5 Au (1 at 2.50 and 4 at 2.61 Å) and 1 Bi at 3.49 Å", "Bi": "5 Au at 2.89 to 3.01 Å, 1 Bi at 3.44 Å and 1 Ga at 3.49 Å"}, "lowest_mixture_of_other_formulas": [{"formula": "Au3Ga2", "space_group": "Pnma", "share_of_atoms": 0.417, "formation_energy_eV_per_atom": -0.187, "structure_is_from": "Alexandria"}, {"formula": "Mg3Au10", "space_group": "P6_3/m", "share_of_atoms": 0.361, "formation_energy_eV_per_atom": -0.382, "structure_is_by_analogy": true}, {"formula": "AuBi", "space_group": "P6_3/mmc", "share_of_atoms": 0.111, "formation_energy_eV_per_atom": -0.012, "structure_is_from": "Alexandria"}, {"formula": "Bi", "share_of_atoms": 0.111}], "energy_above_that_mixture_meV_per_atom": 74}, "structure": {"cell": {"a": 5.916, "b": 5.872, "c": 14.544, "beta": 95.13}, "sites": [["Mg", "2a", 0, 0, 0], ["Au", "2b", 0, 0.5, 0], ["Au", "4i", 0.365, 0, 0.5795], ["Au", "8j", 0.2187, 0.2504, 0.8598], ["Ga", "4i", 0.4439, 0, 0.7509], ["Bi", "4i", 0.1234, 0, 0.3974]], "relaxed_in": "r²SCAN", "before_relaxation": {"source": "a calculated one from the Alexandria database", "space_group": "C2/m", "cell": {"a": 5.997, "b": 5.917, "c": 14.285, "beta": 94.13}, "sites": [["Mg", "2a", 0, 0, 0], ["Au", "2b", 0, 0.5, 0], ["Au", "4i", 0.3351, 0, 0.5668], ["Au", "8j", 0.2208, 0.2515, 0.8566], ["Ga", "4i", 0.4442, 0, 0.7429], ["Bi", "4i", 0.1281, 0, 0.3771]]}}, "notes_on_the_results": {"notes": ["DFT reaches this structure both by itself and after a learned potential has taken the relaxation's first steps. No distortion of lower symmetry was looked for, except any that an order of spins or orbitals brings, so the crystal may be unstable against one.", "The formation energy is relative to hcp Mg, fcc Au, α-Ga and rhombohedral Bi.", "No lower state came from starting with parallel or opposed spins."]}, "run_times": {"relaxation_and_ground_state": ["The learned potential PET-MAD, first guess at the structure, which DFT may not use (12 atoms): 14 s on 4 vCPUs (AMD EPYC).", "r²SCAN single point, 4 runs (12 atoms): from 22 s (120 k-points, light settings) to 40 s (36 k-points, spin-polarised) on 4 vCPUs (Intel Xeon), summing to 2.1 min.", "r²SCAN single point, 9 runs: from 9 s (12 atoms, 120 k-points, spin-polarised, light settings) to 40 s (24 atoms, 72 k-points, spin-polarised, light settings) on 16 vCPUs, summing to 3.9 min.", "r²SCAN relaxation, 4 runs (12 atoms): from 13 s (64 k-points, 5 steps) to 45 s (192 k-points, 9 steps) on 16 vCPUs, summing to 1.7 min.", "r²SCAN single point with band energies (12 atoms, 192 k-points, bands at 261 k-points): 42 s on 16 vCPUs (Intel Xeon).", "r²SCAN single point with density of states (12 atoms, 98 k-points, 784-point k-mesh for the density of states): 8 s on 16 vCPUs (AMD EPYC).", "r²SCAN+SOC single point with density of states (12 atoms, 98 k-points, 784-point k-mesh for the density of states): 79 s on 16 vCPUs (Intel Xeon).", "Together these used 2.2 vCPU-hours."]}}